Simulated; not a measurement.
{"formula": "Au6ZnSb", "space_group": "P4/mmm", "property": "plasma frequency and Fermi velocity", "method": {"name": "r²SCAN", "program": "The DFT code and BoltzTraP2 26.3.1", "known_error": "In our tests on 28 metals, its plasma frequencies missed the measured ones by 13% in the median and were mostly too high, most of all in the magnets Fe and FeSn, at 1.7 and 2.6 times the measured."}, "notes": ["BoltzTraP2 interpolated the bands from 2256 irreducible k-points. The sums over the Fermi surface are at 300 K, without spin–orbit coupling. The plasma frequency is Drude's, unscreened. All electrons are taken to have one mean free path λ, which isn't calculated. Correlations that make electrons heavier are left out."], "values": {"plasma_frequency_eV": 5.85, "rms_fermi_velocity_1e5_m_per_s": 8.31, "resistivity_times_mean_free_path_1e-16_ohm_m2": 12.8, "lowest_plasma_frequency_eV": 5.43, "highest_plasma_frequency_eV": 6.05, "resistivity_times_mean_free_path_along_best_axis_1e-16_ohm_m2": 12.1, "resistivity_times_mean_free_path_along_worst_axis_1e-16_ohm_m2": 14.4}, "structure": {"cell": {"a": 4.078, "c": 8.74}, "sites": [["Au", "1a", 0, 0, 0], ["Au", "1b", 0, 0, 0.5], ["Au", "4i", 0, 0.5, 0.2288], ["Zn", "1c", 0.5, 0.5, 0], ["Sb", "1d", 0.5, 0.5, 0.5]], "relaxed_in": "r²SCAN", "starting_structure": "a calculated one from the Alexandria database"}, "ground_state": {"method": "r²SCAN", "program": "dft", "energy_above_hull_meV_per_atom": 96, "magnetic_order": "none"}, "notes_on_the_results": {"notes": ["The plasma frequency is 6.05 eV in the ab plane and 5.43 along c, with a root mean square of 5.85. On their own k-mesh, these sums have 0.35 states per eV and atom at the Fermi level.", "The resistivity times λ is 12.1 × 10⁻¹⁶ Ω m² in the ab plane and 14.4 along c, with a harmonic mean of 12.8."]}, "run_times": {"this_property": ["r²SCAN single point with band energies, 2 runs (8 atoms, 294 k-points): 23 s (bands at 60 k-points) and 38 s (bands at 147 k-points) on 4 vCPUs (Intel Xeon).", "r²SCAN single point with band energies, 8 runs (8 atoms, 294 k-points): from 14 s (bands at 355 k-points) to 42 s (bands at 1,128 k-points) on 16 vCPUs (Intel Xeon), summing to 3.5 min.", "BoltzTraP2, band interpolation and Boltzmann transport, 5 runs (8 atoms, 5 bands): from 7 s (60 irreducible k-points) to 47 s (2,256 irreducible k-points) on 4 vCPUs (AMD EPYC), summing to 87 s.", "Together these used 65 vCPU-minutes."]}}